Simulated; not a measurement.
{"property": "adsorption energy", "adsorbate": "H", "adsorbate_name": "hydrogen atom", "adsorbate_formula": "H", "surface": "Pt(111), with a quarter layer of O in fcc hollows (2×2)", "series": ["Adsorption of single atoms on Pt(111), with a quarter layer of O in fcc hollows (2×2), changing the element", "Adsorption of H on metals with adsorbed O, changing the metal, with its usual cover of O"], "definition": "The energy of the slab with one adsorbate, less those of the relaxed clean slab and the free adsorbate, so that a negative one means binding. It has no zero-point, thermal or spin–orbit term.", "method": "Plane-wave PAW DFT, with a dipole correction and Gaussian smearing of 0.2 eV, extrapolated to none. r²SCAN+rVV10 relaxed the slabs at a cutoff of 570 eV with a shifted 2×2 mesh, and their energies are single points with a Γ-centred 3×3 mesh. rev-vdW-DF2, vdW-DF2 and RPBE each relaxed the lowest structure and its references again, with no search of its own (so a looser form may be lower in it) and with the slab scaled to its own lattice, at 510 eV (570 for vdW-DF2). The free adsorbate is in a box, at Γ with 0.01 eV of smearing. The DFT code's cutoffs are the middle of a smooth edge, and its single points have its search for lower electronic states. The slab's runs have no spin, and that with the adsorbate was tested for a magnetic state.", "slab": "The slab was cut from the bulk crystal, with 4 atomic layers. The lowest 2 are held at the bulk's places. Its cell has 64 Pt and 4 O, and one adsorbate on one side, which is 0.94 per nm².", "search": "The learned potential PET-MAD with D3 and another learned potential proposed poses from 128 starts and 8 further moves. DFT took a few steps in 10 trials, and went on to relax 4. The search didn't look for reactions with the surface or for sites beneath it, which may lie lower. Starts were put in contact, so a barrier may lie between the gas and a structure here.", "known_errors": "This sort of face wasn't checked against measurements. On others r²SCAN+rVV10 mostly bound small adsorbates too strongly, with mean errors of 23% for atoms, radicals and CO on bare metals, 31% for other molecules there and 41% on bare conducting compounds. Against the RPA on its own structures, on Cu, Ru, Mo and TiN, r²SCAN+rVV10 bound molecules more strongly by 0.42 eV on average (44%, in 38 cases), and atoms and radicals by 0.45 eV (12%, in 17). rev-vdW-DF2 did so by 21% and 13%. In 70 random cases, two searches that were at least as thorough as this one differed by over 0.05 eV in five (by up to 1.2 eV, or about 50%), and in a sixth only one of them found a minimum with the molecule whole. So a lower structure is missed in a few per cent or more. In 25 cases, 1.3 to 2 times the area moved the energy by 0.02 eV on average (1%), and 0.19 at most. On ten metallic faces two more held layers moved CO's and O's energies by 0.06 eV on average (2%), and by 0.13 at most.", "doubts": ["Some of these results are doubtful; see the notes after them."], "adsorption_energy_eV": {"r²SCAN+rVV10": -2.81, "rev-vdW-DF2": -2.8, "vdW-DF2": -2.59, "RPBE": -2.51}, "agreement": "The 4 functionals agree on the sign. They span 0.30 eV, or 11% of r²SCAN+rVV10's value.", "the_same_from_half_of_H2_eV": {"r²SCAN+rVV10": -0.48, "rev-vdW-DF2": -0.37, "vdW-DF2": -0.14, "RPBE": -0.22}, "in_r²SCAN+rVV10": {"geometry": {"about": "A bond here is a distance within 0.4 Å of the sum of two covalent radii, or 0.3 Å with H.", "binding": "It is bonded to 1 Pt of the surface.", "bonds_to_the_surface": {"adsorbate H to surface Pt": {"ang": [1.55], "bond_index_ICOBI": [0.64]}}, "height_of_its_lowest_H_over_the_outermost_O_ang": 0.39, "largest_move_in_the_slab_but_for_H_ang": {"Pt": 0.11}, "shortest_distance_to_its_periodic_images_ang": 11.1}, "parts_of_the_energy_eV": {"straining_the_slab": 0.04, "joining_the_two_in_those_shapes": -2.85}, "rVV10's_term_within_the_whole_eV": -0.04, "bader_charges_e": {"net_on_the_adsorbate's_atoms": 0.03, "at_its_closest_bonds_before_and_after": {"surface Pt": [-0.06, -0.03]}}, "work_function_clean_and_covered_eV": [5.89, 5.86], "d_band_centre_of_the_clean_site_from_the_fermi_level_eV": {"Pt": -2.42}, "moments_muB": {"free_adsorbate": 1.0, "clean_slab": 0.0, "slab_with_the_adsorbate": 0.0, "of_which_on_the_adsorbate_by_hirshfeld": 0.0}, "vibrations": {"about": "Harmonic and unscaled. The slab is fixed. Modes against the surface are rough, and those under 100 cm⁻¹ aren't listed.", "adsorbed_per_cm": [2276, 455, 453], "change_of_zero_point_energy_on_adsorption_eV": 0.2}, "other_relaxed_structures": [{"binding": "It is bonded to 1 O of the surface. Within the slab 1 Pt–O bond opened.", "closest_bonds": ["adsorbate H to surface O (which had bonds to 3 Pt), 0.97 Å"], "energy_from_the_same_zero_eV": -2.78}, {"binding": "It is bonded to 1 O of the surface. Within the slab 2 Pt–O bonds opened.", "closest_bonds": ["adsorbate H to surface O (which had bonds to 3 Pt), 0.97 Å"], "energy_from_the_same_zero_eV": -2.74}], "structure": {"about": "In Å, from the slab's nearest atom, with z along the outward normal.", "cell_ang": [[11.102, 0.0, 0.0], [-5.551, 9.615, 0.0], [0.0, 0.0, 25.0]], "adsorbate": ["H 0.01 -0.01 1.55"], "nearest_atoms_of_the_slab": ["Pt 0.00 0.00 0.00", "Pt 1.44 -2.38 0.02", "Pt 2.78 -0.05 0.02", "Pt -1.43 -2.38 0.01", "Pt 1.35 2.43 0.01", "Pt -2.78 -0.06 0.03", "Pt -1.34 2.44 0.03", "O 2.79 1.61 1.16", "O 0.00 -3.22 1.16", "O -2.79 1.61 1.16"]}}, "as_the_other_functionals_relaxed_it": {"rev-vdW-DF2": {"lattice_longer_by_percent": 0.7, "bond_from_its_H_to_Pt_ang": 1.56}, "vdW-DF2": {"lattice_longer_by_percent": 4.9, "bond_from_its_H_to_Pt_ang": 1.57}, "RPBE": {"lattice_longer_by_percent": 1.7, "bond_from_its_H_to_Pt_ang": 1.56}}, "orbital_levels_from_the_vacuum_eV": {"about": "An empty level within 1.2 eV of the vacuum is left out.", "r²SCAN+rVV10": {"free_adsorbate": {"highest_filled": -7.98}}}, "notes_on_the_results": {"doubts": ["In r²SCAN+rVV10, the DFT code gave the warning unconfirmed_nonmagnetic_state for the slab with the adsorbate."]}, "runs_below": "They are those on the slab with its adsorbate, and any that ran out of memory. The references' had like inputs, and are left out with their warnings. The first steps were stopped after six on purpose, which the DFT code can call a failure.", "run_times": ["relaxations with a learned potential, and not DFT (69 atoms): 6 s on one shared H100.", "search for poses with the learned potential PET-MAD-S 1.6.0 and D3 (69 atoms): 376 s on 16 vCPUs (Intel Xeon).", "r²SCAN+rVV10 first steps from several poses in the DFT code, 3 runs (69 atoms): 463 to 981 s each on 8 vCPUs (AMD EPYC).", "r²SCAN+rVV10 relaxation (69 atoms): 287 s on 8 vCPUs (AMD EPYC).", "r²SCAN+rVV10 forces at displaced structures, for vibrations, in the DFT code, 2 runs (69 atoms): 538 to 593 s each on 8 vCPUs (AMD EPYC).", "r²SCAN+rVV10 single point, 2 runs (69 atoms): 3,057 to 3,184 s each on 16 vCPUs (AMD EPYC).", "r²SCAN+rVV10 single point, 3 runs (69 atoms): 480 to 560 s each on 8 vCPUs (AMD EPYC).", "rev-vdW-DF2 relaxation (69 atoms): 115 s on 8 vCPUs (AMD EPYC).", "rev-vdW-DF2 single point (69 atoms): 122 s on 8 vCPUs (AMD EPYC).", "vdW-DF2 relaxation (69 atoms): 166 s on 8 vCPUs (AMD EPYC).", "vdW-DF2 single point (69 atoms): 102 s on 8 vCPUs (AMD EPYC).", "RPBE relaxation (69 atoms): 119 s on 8 vCPUs (AMD EPYC).", "RPBE single point (69 atoms): 108 s on 8 vCPUs (AMD EPYC)."]}